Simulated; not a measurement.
{"formula": "In3GaP4", "space_group": "P-43m", "property": "thermal expansion", "method": {"name": "the quasi-harmonic approximation to first order (Grüneisen's relation), by finite displacements in r²SCAN", "program": "The DFT code for the forces and stresses, with our own scripts for the phonons and their sums", "known_error": "In our test of r²SCAN on 31 insulators without moments, mostly simple and all bonded in three dimensions, the mean coefficient near 300 K was typically 9% from the measured one, and nine in ten were within 20%."}, "notes": ["The phonons are frozen waves at 5 special wavevectors, in supercells of up to 32 atoms, with the crystal pulled and pushed by up to 0.8%.", "The modes and the stiffness are kept as at 0 K, so above 300 K a real crystal's coefficient usually rises further than these do.", "The full quasi-harmonic approximation, which lets the crystal soften as it swells and here, as a simplification, takes each frequency as a straight line in the strain, tends to overshoot in insulators.", "The listed modes are at the volume of 0 K, and their Grüneisen parameters are for pressure from all sides. A single mode's is less sure than a group's, above all at a low frequency.", "Left out are defects, melting and other changes of phase, and any anharmonicity beyond the modes' shift with strain.", "A mean coefficient is over the directions, and at one temperature unless a range is named. The bulk moduli are Reuss's bound. Those at 0 and 300 K are the static lattice's at those temperatures' volumes, so they have only the softening that comes from swelling. The modes are grouped by frequency, and their Grüneisen parameters are weighted by heat capacity. Those, the thermal pressures and any compliances are at the volume of 0 K with zero-point motion, and the mean coefficient is the thermal pressure over three times the modulus there.", "Wavevectors q are in the reciprocal axes of the conventional cell.", "The remaining notes are on the crystal's structure and ground state.", "The gap in r²SCAN is typically 20 to 30% too narrow, by our tests."], "values": {"mean_linear_expansion_at_300_K_1e-6_per_K": 5.2, "mean_linear_expansion_by_temperature_1e-6_per_K": {"100 K": 1.5, "200 K": 4.2, "300 K": 5.2, "400 K": 5.6, "500 K": 5.8, "700 K": 6.0, "1000 K": 6.1, "1300 K": 6.1}, "mean_linear_expansion_from_300_to_1000_K_1e-6_per_K": 5.9, "fully_quasi_harmonic_expansion_at_300_K_1e-6_per_K": 5.3, "mean_gruneisen_parameter_at_300_K": 0.72, "mean_frequency_by_half_of_the_modes_cm-1": {"lower": 105, "upper": 324}, "gruneisen_parameter_by_half_of_the_modes": {"lower": 0.2, "upper": 1.4}, "part_of_mean_expansion_by_half_of_the_modes_1e-6_per_K": {"lower": 0.7, "upper": 4.4}, "thermal_pressure_at_300_K_MPa_per_K": 1.1, "zero_point_swelling_percent_of_volume": 0.41, "volume_at_300_K_Å3_per_atom": 24.45, "density_at_300_K_g_per_cm3": 4.57, "static_bulk_modulus_GPa": 72, "bulk_modulus_at_0_K_GPa": 71, "bulk_modulus_at_300_K_GPa": 71, "heat_capacity_at_constant_pressure_at_300_K_J_per_K_mol_atoms": 22.5, "specific_heat_at_300_K_J_per_g_K": 0.334, "calculated_wavevectors": [{"at": "q = (1/4, 0, 0)", "percent_of_zone": 12.5, "modes_as_cm-1_and_gruneisen_parameter": [[43, 0.1], [43, 0.1], [67, 1.2], [74, -0.8], [74, -0.8], [78, -0.5], [91, -0.3], [94, -0.3], [94, -0.3], [179, 1.07], [185, 1.07], [185, 1.07], [308, 1.27], [308, 1.27], [308, 1.45], [310, 1.29], [319, 1.58], [319, 1.58], [325, 1.44], [325, 1.44], [336, 1.24], [339, 1.26], [346, 1.25], [351, 1.21]]}, {"at": "q = (1/4, 1/4, 0)", "percent_of_zone": 25.0, "modes_as_cm-1_and_gruneisen_parameter": [[44, -0.4], [60, 0.2], [74, -0.7], [81, -0.4], [81, -0.2], [87, -0.2], [93, 0.7], [95, -0.1], [108, 0.4], [168, 1.1], [174, 1.08], [179, 1.08], [307, 1.26], [307, 1.34], [311, 1.36], [312, 1.38], [314, 1.33], [318, 1.55], [321, 1.62], [322, 1.36], [341, 1.28], [345, 1.23], [348, 1.24], [349, 1.3]]}, {"at": "q = (1/2, 1/4, 0)", "percent_of_zone": 25.0, "modes_as_cm-1_and_gruneisen_parameter": [[66, -0.2], [68, -0.3], [76, 0.0], [79, -0.1], [82, 0.0], [89, 0.0], [104, 0.2], [107, 0.2], [129, 1.1], [146, 1.1], [167, 1.1], [169, 1.1], [306, 1.27], [307, 1.39], [310, 1.3], [311, 1.41], [312, 1.42], [318, 1.45], [321, 1.51], [322, 1.48], [343, 1.18], [346, 1.17], [349, 1.46], [351, 1.25]]}, {"at": "q = (1/2, 1/4, 1/4)", "percent_of_zone": 25.0, "modes_as_cm-1_and_gruneisen_parameter": [[61, -0.8], [66, -0.6], [71, -0.1], [73, -0.1], [77, -0.3], [84, -0.2], [92, 0.1], [102, 0.2], [143, 0.9], [158, 1.0], [167, 1.1], [174, 1.03], [307, 1.28], [308, 1.34], [310, 1.32], [311, 1.38], [314, 1.43], [316, 1.44], [319, 1.54], [320, 1.53], [342, 1.2], [344, 1.2], [347, 1.45], [348, 1.24]]}, {"at": "q = (1/2, 1/2, 1/4)", "percent_of_zone": 12.5, "modes_as_cm-1_and_gruneisen_parameter": [[62, -0.9], [63, -0.8], [67, -0.7], [67, -0.7], [75, -0.2], [81, -0.2], [81, -0.2], [87, -0.1], [152, 0.8], [173, 0.99], [173, 0.99], [174, 0.95], [305, 1.3], [311, 1.26], [312, 1.32], [312, 1.32], [314, 1.32], [315, 1.63], [315, 1.63], [318, 1.53], [341, 1.24], [344, 1.43], [344, 1.23], [344, 1.23]]}]}, "structure": {"cell": {"a": 5.792}, "sites": [["In", "3c", 0, 0.5, 0.5], ["Ga", "1a", 0, 0, 0], ["P", "4e", 0.2388, 0.2388, 0.2388]], "relaxed_in": "r²SCAN", "starting_structure": "a calculated one from the Alexandria database"}, "ground_state": {"method": "r²SCAN", "program": "dft", "energy_above_hull_meV_per_atom": 19, "magnetic_order": "none"}, "notes_on_the_results": {"notes": ["As a check, a set that samples the zone more coarsely (2 special wavevectors, in supercells of up to 32 atoms) gives a mean coefficient of 5.1 × 10⁻⁶/K and a mean Grüneisen parameter of 0.72, both at 300 K. Both sets were chosen by the learned potentials PET-OMAD and PET-MAD, which give 4.1 and 5.1 × 10⁻⁶/K for the mean coefficient at 300 K, on structures that the potentials relaxed and DFT didn't.", "In the coarser set of wavevectors, the Grüneisen parameters of the groups of modes differ by up to 0.01, and their mean frequencies by up to 1%.", "Modes with a negative Grüneisen parameter cancel 12% of what the rest adds to the mean coefficient. In the coarser set that share is 12%.", "In DFT the crystal has no imaginary mode at the wavevectors that were calculated for these numbers, near the volume that zero-point motion gives it. It is stable throughout the zone in the learned potentials PET-OMAD, PET-MAD and PET-OMat, on structures that the potentials relaxed and DFT didn't.", "A separate calculation of its harmonic spectrum, by frozen waves, found no imaginary mode at its own wavevectors."]}, "run_times": {"this_property": ["The learned potential PET-OMAD, relaxation, and quasi-harmonic phonons in supercells (8-atom unit cell): 43 s on 4 vCPUs (Intel Xeon).", "The learned potential PET-MAD, relaxation, and quasi-harmonic phonons in supercells (8-atom unit cell): 1.7 min on 4 vCPUs (Intel Xeon).", "The learned potential PET-OMat, relaxation, and quasi-harmonic phonons in supercells (8-atom unit cell): 44 s on 4 vCPUs (Intel Xeon).", "r²SCAN single point, 8 runs (8 atoms, 108 k-points): 8 to 9 s each on 4 vCPUs (AMD EPYC), summing to 65 s.", "r²SCAN single point, 58 runs (32 atoms): from 16 s to 74 s (both of those: 32 k-points) on 16 vCPUs, summing to 25 min.", "Together these used 6.9 vCPU-hours."]}}